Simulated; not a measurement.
{"material": "amorphous Fe₆₉B₁₇Co₁₄", "nominal_atomic_percent": {"B": 17.0, "Co": 14.0, "Fe": 69.0}, "how_its_cells_were_made": "The learned potential PET-OMat-S 1.0 cooled 4 melts of about 100 atoms (starting temperature 2500 to 2800 K) at 69 to 77 K/ps, with its pressure corrected to DFT's, to 45% of their starting temperature, and then to 300 K in a few ps. VASP, in r²SCAN at one k-point, with collinear spin from a ferromagnetic start, then relaxed each glass's atoms and volume at 0 K. So fast a quench leaves more disorder than a real glass has, and the composition may really crystallise or unmix.", "cell": "Number 4 of 4. One cell's values scatter about the glass's.", "atoms_in_the_cell": {"B": 18, "Co": 14, "Fe": 71}, "structure": {"method": "A learned potential's quench, relaxed in r²SCAN by VASP.", "cubic_cell_side_angstrom": 10.324, "positions_angstrom": {"B": [[4.82, 3.38, 6.25], [9.61, 1.12, 3.55], [3.74, 9.07, 8.62], [7.52, 6.19, 6.1], [0.86, 5.77, 1.74], [5.16, 2.36, 1.64], [4.1, 7.89, 9.92], [6.5, 10.11, 7.31], [7.07, 7.71, 0.32], [1.91, 2.83, 6.42], [2.21, 3.05, 3.13], [0.23, 9.58, 9.91], [1.35, 8.9, 2.53], [7.23, 10.01, 5.64], [4.95, 5.34, 2.7], [9.1, 2.24, 0.74], [5.3, 2.82, 4.49], [2.77, 5.3, 9.09]], "Co": [[9.95, 9.25, 3.44], [0.08, 8.0, 1.02], [9.52, 6.54, 6.61], [3.63, 9.98, 4.87], [4.15, 3.48, 2.93], [4.45, 7.21, 3.21], [0.32, 1.51, 9.84], [0.34, 7.02, 3.28], [6.76, 3.76, 5.53], [7.89, 3.98, 0.87], [0.58, 4.39, 3.25], [6.21, 2.89, 7.78], [2.46, 4.16, 4.84], [3.58, 9.56, 2.57]], "Fe": [[8.89, 5.35, 4.67], [7.15, 9.63, 1.18], [9.04, 3.01, 2.76], [4.06, 7.14, 5.59], [5.72, 5.41, 7.0], [6.67, 3.93, 3.1], [5.98, 8.89, 9.11], [7.09, 4.68, 9.18], [7.74, 6.83, 8.22], [0.01, 10.12, 7.9], [6.56, 6.12, 1.6], [0.04, 2.11, 7.26], [7.88, 1.47, 6.92], [1.78, 0.55, 6.19], [2.2, 8.25, 4.29], [1.96, 8.27, 9.48], [4.47, 4.21, 8.94], [2.26, 0.39, 8.64], [1.48, 0.36, 3.61], [3.99, 6.98, 8.05], [0.21, 8.49, 5.84], [5.32, 0.94, 3.27], [6.54, 6.32, 4.17], [3.37, 2.03, 4.88], [5.73, 6.48, 9.61], [9.44, 0.27, 1.41], [8.97, 5.54, 2.34], [0.75, 2.11, 1.94], [5.03, 0.71, 8.64], [2.41, 4.0, 1.02], [7.29, 1.72, 4.37], [3.17, 4.7, 6.95], [7.8, 10.03, 3.47], [1.37, 6.24, 5.28], [1.53, 6.29, 7.69], [6.31, 7.9, 6.53], [5.76, 8.94, 4.3], [9.05, 2.98, 5.15], [1.62, 3.52, 8.68], [7.65, 0.63, 9.27], [3.14, 1.51, 2.0], [6.29, 2.49, 10.03], [8.6, 8.81, 9.85], [8.32, 9.07, 7.29], [5.5, 1.27, 5.99], [2.29, 8.57, 6.99], [10.19, 7.75, 8.57], [4.53, 9.46, 6.85], [9.82, 5.1, 8.64], [1.54, 10.21, 0.97], [9.41, 0.34, 5.47], [8.76, 2.86, 9.02], [7.3, 1.67, 1.8], [5.24, 8.24, 1.29], [1.17, 6.04, 10.08], [5.36, 0.58, 0.79], [8.29, 4.37, 7.04], [3.61, 9.77, 0.19], [0.83, 2.33, 4.64], [2.67, 5.67, 3.06], [5.28, 4.23, 0.88], [8.73, 6.36, 0.11], [0.43, 4.33, 6.32], [10.28, 4.03, 0.56], [2.47, 7.63, 1.53], [4.65, 4.93, 4.77], [8.27, 8.03, 4.96], [3.54, 2.15, 7.46], [3.8, 6.01, 0.56], [3.54, 2.15, 10.08], [8.18, 7.82, 2.34]]}}, "density": {"method": "The volume that VASP's r²SCAN gave after the learned potential's quench.", "known_error": "Against 31 measured amorphous metals it was 3% high on average, and its root-mean-square error in a change was 9%.", "g_per_cm3": 7.52}}